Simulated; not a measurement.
{"formula": "Ba4PHS2", "space_group": "Imma", "property": "electric field gradients and quadrupole couplings", "method": {"name": "r²SCAN+rVV10", "program": "dft", "known_error": "In our tests on 74 crystals, 83 quadrupole couplings of various elements lay typically 10% from the measured ones, and within 25% four times in five, though small ones can be far off."}, "notes": ["The gradients are for atoms at rest. Vzz is the tensor's principal value of largest size. A coupling is the size of eQVzz/h, for the isotope's tabulated quadrupole moment Q (Stone, IAEA, INDC(NDS)-0833, 2021). A site's number counts its element's sites in the structure's order.", "Our tests had no ²H."], "caution": "The crystal's structure or ground state is in some doubt; see the notes after the results.", "values": {"sites": {"Ba1": {"Vzz_1e21_V_per_m2": 13.0, "asymmetry": 0.06, "isotope": "137Ba", "quadrupole_coupling_size_MHz": 74.4, "highest_NQR_line_MHz": 37.2}, "Ba2": {"Vzz_1e21_V_per_m2": -15.9, "asymmetry": 0.12, "isotope": "137Ba", "quadrupole_coupling_size_MHz": 90.7, "highest_NQR_line_MHz": 45.5}, "P": {"Vzz_1e21_V_per_m2": -0.94, "asymmetry": 0.55}, "H": {"Vzz_1e21_V_per_m2": 0.014, "asymmetry": 0.21, "isotope": "2H", "quadrupole_coupling_size_MHz": 0.0009, "highest_NQR_line_MHz": 0.0008}, "S1": {"Vzz_1e21_V_per_m2": -1.4, "asymmetry": 0.36, "Vzz_axis": "at 78° to its shortest bond (to Ba)", "isotope": "33S", "quadrupole_coupling_size_MHz": 2.35, "highest_NQR_line_MHz": 1.2}, "S2": {"Vzz_1e21_V_per_m2": 1.29, "asymmetry": 0.36, "Vzz_axis": "at 37° to its shortest bond (to Ba)", "isotope": "33S", "quadrupole_coupling_size_MHz": 2.16, "highest_NQR_line_MHz": 1.1}}}, "structure": {"cell": {"a": 9.055, "b": 9.058, "c": 12.639}, "sites": [["Ba", "8h", 0, 0.0033, 0.2488], ["Ba", "8i", 0.2428, 0.25, 0.4977], ["P", "4c", 0.25, 0.25, 0.25], ["H", "4a", 0, 0, 0], ["S", "4b", 0, 0, 0.5], ["S", "4d", 0.25, 0.25, 0.75]], "relaxed_in": "r²SCAN+rVV10", "starting_structure": "a calculated one from the Alexandria database"}, "ground_state": {"method": "r²SCAN+rVV10", "program": "dft", "energy_above_hull_meV_per_atom": 70, "magnetic_order": "none"}, "notes_on_the_results": {"notes": ["By Löwdin's projections, S1's p orbital along the axis of Vzz holds 1.61 electrons, and the two across it 1.60 each on average; S2's p orbital along the axis of Vzz holds 1.61 electrons, and the two across it 1.62 each on average. These counts move charge from anions to cations, so they compare only between sites with like neighbours, and to about 0.03 electron. In our tests an imbalance of under 0.2 electron followed the gradient poorly.", "The remaining notes are on the crystal's structure and ground state.", "At its size, the gap in r²SCAN+rVV10 is typically 20 to 40% too narrow, by our tests, and can be under half the real one."]}, "run_times": {"this_property": ["r²SCAN+rVV10 single point with electric field gradients (16 atoms, 72 k-points): 15 s on 16 vCPUs (Intel Xeon).", "r²SCAN+rVV10 single point (16 atoms, 72 k-points): 19 s on 16 vCPUs (Intel Xeon).", "Together these used 9.1 vCPU-minutes."]}}